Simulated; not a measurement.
{"formula": "MgPt3O6", "space_group": "Cmmm", "property": "orbital make-up of the electronic states", "method": {"name": "r²SCAN, with Löwdin's projections of the states", "program": "our DFT code", "known_error": "In our tests on 61 crystals, our DFT code and VASP agreed within 0.05 eV on a centre and 1 point on a share nine times in ten, but another choice of orbitals often changes a share by 10 to 60% of itself, and typically moves a centre by 0.1 eV, or by 0.3 for an early metal's d and 0.7 for a metal's p."}, "notes": ["Our DFT code projects the states on free atoms' orbitals, made orthogonal by Löwdin's method, and our own script averages over energy, so counts and shares are approximate.", "A shell's centre is the mean energy of the middle 80% of its filled states, over all its element's atoms, and its marks are the means around their 10% and 90% points. Its count includes its share of the bonds, so a formally empty shell has one too.", "What a shell has below the lowest energy that is counted, as in the 2s bands of N, O and F, is left out, so its count can be short.", "Energies are from the valence-band top, and states are counted down to −12 eV. A shell may have gaps between its marks, so its centre is a mean and needn't be a level. Weight in a distant band can pull a mark far out, and the centre too.", "The shares of the highest filled and the lowest empty state are means over any states that are degenerate with them. Those within 0.3 eV can differ, since a flatter band nearby can outweigh that state.", "The rest of the states lies in shells that aren't named, such as most elements' outer s, or in no orbital, as between the atoms. Most metals' empty p shells aren't projected on, so their neighbours' counts and shares take in part of that weight.", "These states are calculated without spin–orbit coupling, which would split Pt 5d."], "caution": "The crystal's structure or ground state is in some doubt; see the notes after the results.", "values": {"filled_shells": {"Pt 5d": {"electrons_per_atom": 7.9, "centre_eV": -4.18, "lower_mark_eV": -8.3, "upper_mark_eV": -1.6}, "O 2p": {"electrons_per_atom": 4.9, "centre_eV": -5.42, "lower_mark_eV": -8.5, "upper_mark_eV": -2.1}}, "shares_within_0.3_eV_of_the_valence_band_top_percent": {"Pt 5d": 78, "O 2p": 10, "the rest": 12}, "shares_within_0.3_eV_of_the_conduction_band_bottom_percent": {"Pt 5d": 56, "O 2p": 31, "the rest": 13}, "shares_of_the_highest_filled_state_percent": {"Pt 5d": 77, "O 2p": 13, "the rest": 10}, "shares_of_the_lowest_empty_state_percent": {"Pt 5d": 59, "O 2p": 29, "the rest": 12}}, "structure": {"cell": {"a": 7.094, "b": 9.909, "c": 3.187}, "sites": [["Mg", "2a", 0, 0, 0], ["Pt", "2b", 0.5, 0, 0], ["Pt", "4f", 0.25, 0.25, 0.5], ["O", "4j", 0, 0.1482, 0.5], ["O", "8p", 0.2129, 0.3727, 0]], "relaxed_in": "r²SCAN", "starting_structure": "a calculated one from the Materials Project"}, "ground_state": {"method": "r²SCAN", "program": "our DFT code", "energy_above_hull_meV_per_atom": 0, "magnetic_order": "none"}, "notes_on_the_results": {"notes": ["The remaining notes are on the crystal's structure and ground state.", "In our tests on compounds of Rh, Ir, Pd, Pt or Au with oxygen or a halogen, so narrow a gap in r²SCAN was typically 45 to 65% narrower than HSE06's, which may itself be too wide."]}, "run_times": {"this_property": ["Our DFT code, r²SCAN single point with density of states (10 atoms, 225 k-points, 1,700-point k-mesh for the density of states): 6 s on 16 vCPUs (AMD EPYC)."]}}